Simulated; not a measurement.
{"material": "amorphous Zr₀.₈Hf₀.₂O₂ on monolayer MoTe₂", "family": "amorphous insulators on monolayer channels", "design": {"channel": "MoTe2", "host": "Zr", "guest": "Hf", "share": 0.2, "nitrogen": 0}, "what": "one periodic stack of amorphous Zr₀.₈Hf₀.₂O₂ and monolayer MoTe₂, with two interfaces", "formula": "Hf9Mo12Zr36H8O94Te24", "method": "A stack is periodic, with one perfect trigonal prismatic sheet of 12 formula units between the two faces of a film of the insulator. The film was melted and quenched alone by the learned potential PET-MAD, with every mass set to 25 u, and four hydrogens on each face, which extra anions balance (two H₂O in an oxide). Restraints kept it within 21 Å, the anions apart, and each hydrogen on an anion near its face. That potential, with D3's dispersion, laid the sheet on the film and set the stack's height. Then r²SCAN+rVV10 relaxed its atoms for up to about eight steps at Γ, and r²SCAN at one other k-point lined up the sheet and the film's middle by the potentials at their atoms. The insulator's edges are medians over 6 cells of the glass alone, which PET-MAD quenched and r²SCAN relaxed. They are from PBE0 with 1/ε∞ of exact exchange, in one snapshot of PET-MAD's zero-point and 300 K vibrations. The sheet is cut from the 2H crystal, as r²SCAN+rVV10 relaxes that. Its edges are the free sheet's in HSE06, each moved as spin–orbit coupling moves r²SCAN's. The code is our DFT code, but for the crystal, the spin–orbit shifts and the glass's ε∞, which are VASP's.", "check_against_measurements": {"summary": "This method failed its check, against 20 barriers for holes by photoemission on MoS₂ and WS₂ of one or more layers. A change of insulator was 1.31 eV off (root mean square), where 0.5 was allowed and predicting no change gives 1.28. The values were 1.0 eV off, and the worst, one each of TiO₂ and ZnO, 2.5 eV. Three changes of channel on silica were 0.95 eV off, against 0.57. Six conduction edges by internal photoemission were from 0.4 eV too low to 1.4 eV too high. These figures are from before hydrogen was tethered to the anions in the melt. The channel's gap, which the barrier for electrons subtracts, is unchecked, as are the density, the permittivity and the bonds.", "properties": {}}, "caveats": ["The barriers rest on the dipoles of the film's faces, which the potential and the assumed amount of hydrogen set, and the standard errors leave that out. The potential feels no long-range field, and nothing keeps a film unpolarised. So a stack's barriers are for the film's middle, between faces whose own can differ by 2 eV. An insulator that is grown on a sheet may meet it quite differently, and its screening of the sheet's gap isn't included.", "A stack has a gap if r²SCAN gives it over 0.3 eV at its one k-point. The others are averaged in, and the mean is unsound if they are the majority.", "By our own rule, a cell is partly crystallised if its cations' strongest Bragg peak is over half a perfect crystal's. Glassy ones have 0.15 to 0.4 of it, and some lie between.", "The hybrid's gaps of these glasses can miss those of real films by about 2 eV either way. Silica's is 9.9 eV against a measured 8.9 (Afanas'ev and Stesmans, 2000).", "The quick quench leaves defects in some films, such as molecules of water, or silicon with under four anions."], "this_stack": {"electron_barrier_ev": 1.593, "hole_barrier_ev": 2.556, "r2scan_gap_at_one_k_point_ev": 1.513}, "mean_of_all_stacks": {"electron_barrier_ev": 1.319, "hole_barrier_ev": 2.832, "percent_with_a_gap": 100.0}, "partly_crystallised": false, "strongest_bragg_peak_of_the_cations": 0.242, "closest_pair_across_without_hydrogen": {"atoms": "Te–O", "angstrom": 3.08}, "hydrogens_on_no_anion": 0, "quench_ps": 13.8, "structure_from_learned_potential": {"lattice_angstrom": [[12.271, 0.0, 0.0], [-6.135, 10.627, 0.0], [0.0, 0.0, 24.54]], "sites_fractional": [["Mo", 0.1816, 0.6485, 0.0672], ["Te", 0.8478, 0.3146, 0.9914], ["Te", 0.8452, 0.3128, 0.1385], ["Mo", 0.3462, 0.9802, 0.0645], ["Te", 0.0159, 0.6459, 0.9929], ["Te", 0.0128, 0.648, 0.1389], ["Mo", 0.1803, 0.1478, 0.0643], ["Te", 0.8464, 0.8125, 0.9913], ["Te", 0.8481, 0.8155, 0.1375], ["Mo", 0.3495, 0.4802, 0.0672], ["Te", 0.0138, 0.1484, 0.9902], ["Te", 0.0131, 0.1458, 0.1381], ["Mo", 0.5134, 0.8143, 0.0653], ["Te", 0.1822, 0.4798, 0.9964], ["Te", 0.1794, 0.4791, 0.1397], ["Mo", 0.5136, 0.3137, 0.0651], ["Te", 0.1802, 0.9806, 0.9909], ["Te", 0.1803, 0.9816, 0.1376], ["Mo", 0.6809, 0.6476, 0.0652], ["Te", 0.3486, 0.3155, 0.9919], ["Te", 0.3462, 0.3114, 0.139], ["Mo", 0.8476, 0.981, 0.0639], ["Te", 0.5133, 0.6465, 0.9926], ["Te", 0.5158, 0.6491, 0.1391], ["Mo", 0.6811, 0.1476, 0.064], ["Te", 0.346, 0.8125, 0.992], ["Te", 0.3483, 0.8162, 0.139], ["Mo", 0.847, 0.4797, 0.0653], ["Te", 0.5132, 0.1474, 0.9915], ["Te", 0.5143, 0.1453, 0.1371], ["Mo", 0.0144, 0.8147, 0.0647], ["Te", 0.6805, 0.48, 0.9918], ["Te", 0.681, 0.4811, 0.1382], ["Mo", 0.0115, 0.3119, 0.066], ["Te", 0.6793, 0.9796, 0.9908], ["Te", 0.6818, 0.9818, 0.1374], ["Zr", 0.7142, 0.0484, 0.3615], ["O", 0.5571, 0.3597, 0.4585], ["O", 0.0018, 0.029, 0.4907], ["Zr", 0.9231, 0.5035, 0.7124], ["Zr", 0.8432, 0.8257, 0.3473], ["O", 0.7821, 0.4089, 0.6525], ["O", 0.082, 0.0489, 0.76], ["O", 0.3307, 0.6261, 0.3779], ["O", 0.8869, 0.0191, 0.6925], ["Zr", 0.1447, 0.9247, 0.8166], ["O", 0.5718, 0.069, 0.3281], ["O", 0.8045, 0.8345, 0.7705], ["O", 0.9542, 0.2354, 0.5045], ["Hf", 0.1968, 0.3494, 0.3895], ["O", 0.898, 0.5664, 0.5638], ["Zr", 0.2878, 0.903, 0.5184], ["Hf", 0.5695, 0.4066, 0.6169], ["O", 0.559, 0.2955, 0.8576], ["O", 0.4267, 0.1625, 0.3564], ["Zr", 0.8728, 0.2986, 0.4448], ["Zr", 0.566, 0.9154, 0.4748], ["O", 0.9808, 0.3391, 0.706], ["O", 0.1206, 0.2695, 0.6483], ["O", 0.9744, 0.8674, 0.4035], ["Zr", 0.6649, 0.2217, 0.6868], ["O", 0.0853, 0.3956, 0.4304], ["O", 0.3996, 0.394, 0.6471], ["O", 0.1192, 0.593, 0.685], ["O", 0.8582, 0.6314, 0.3616], ["O", 0.8779, 0.0859, 0.806], ["O", 0.9758, 0.6623, 0.6671], ["Zr", 0.1094, 0.4061, 0.5246], ["Zr", 0.5043, 0.667, 0.4019], ["O", 0.0032, 0.3782, 0.5997], ["O", 0.832, 0.4494, 0.4264], ["O", 0.1674, 0.3557, 0.3122], ["Zr", 0.3571, 0.074, 0.6293], ["O", 0.14, 0.7298, 0.4989], ["Zr", 0.0583, 0.7691, 0.3472], ["O", 0.6028, 0.4852, 0.7006], ["Zr", 0.2332, 0.6718, 0.43], ["O", 0.3091, 0.5267, 0.7117], ["O", 0.6238, 0.8625, 0.6805], ["O", 0.2315, 0.3264, 0.5144], ["O", 0.1685, 0.1814, 0.4067], ["O", 0.8064, 0.9669, 0.3317], ["Zr", 0.4317, 0.4117, 0.4858], ["O", 0.0149, 0.5985, 0.2959], ["O", 0.3124, 0.7877, 0.7271], ["Zr", 0.0623, 0.1246, 0.8246], ["O", 0.7766, 0.0878, 0.4392], ["O", 0.7694, 0.1985, 0.6228], ["O", 0.3352, 0.0612, 0.4612], ["O", 0.9921, 0.9414, 0.8588], ["Zr", 0.4139, 0.1945, 0.8132], ["O", 0.8054, 0.73, 0.6817], ["Zr", 0.0374, 0.9816, 0.5681], ["O", 0.7388, 0.2562, 0.5036], ["O", 0.9322, 0.074, 0.586], ["O", 0.5114, 0.236, 0.6566], ["O", 0.3763, 0.4518, 0.4125], ["Zr", 0.5676, 0.915, 0.6092], ["O", 0.2435, 0.5834, 0.5011], ["O", 0.3749, 0.3145, 0.7753], ["Zr", 0.7147, 0.6382, 0.7507], ["O", 0.9673, 0.826, 0.296], ["O", 0.4325, 0.8489, 0.5453], ["O", 0.403, 0.7282, 0.635], ["O", 0.1405, 0.9424, 0.5175], ["O", 0.6774, 0.0093, 0.5443], ["Zr", 0.1662, 0.7896, 0.6793], ["O", 0.6469, 0.3359, 0.5654], ["O", 0.2255, 0.119, 0.8474], ["O", 0.6518, 0.5327, 0.8243], ["O", 0.9942, 0.4845, 0.7887], ["O", 0.267, 0.8088, 0.3426], ["Hf", 0.1493, 0.4549, 0.6642], ["O", 0.4398, 0.0734, 0.5575], ["Zr", 0.9193, 0.1807, 0.6504], ["O", 0.7629, 0.1303, 0.7255], ["O", 0.664, 0.6738, 0.3639], ["O", 0.5918, 0.7698, 0.5751], ["O", 0.2158, 0.1168, 0.6059], ["O", 0.4755, 0.7169, 0.4755], ["Zr", 0.9539, 0.6047, 0.4806], ["Zr", 0.5501, 0.2096, 0.4999], ["Zr", 0.678, 0.7046, 0.5243], ["O", 0.5378, 0.6389, 0.7499], ["Zr", 0.4445, 0.7288, 0.714], ["Zr", 0.9564, 0.9007, 0.7102], ["O", 0.6607, 0.4, 0.3528], ["O", 0.8658, 0.8125, 0.5586], ["Hf", 0.3959, 0.6539, 0.5565], ["Zr", 0.4287, 0.4537, 0.7247], ["O", 0.7973, 0.2782, 0.8471], ["O", 0.3588, 0.8529, 0.4481], ["Zr", 0.7377, 0.4044, 0.8263], ["O", 0.831, 0.2647, 0.3642], ["O", 0.529, 0.1657, 0.7576], ["O", 0.0789, 0.3032, 0.8194], ["O", 0.7258, 0.8649, 0.4807], ["O", 0.5857, 0.585, 0.4565], ["Zr", 0.577, 0.2401, 0.3071], ["O", 0.2476, 0.876, 0.6071], ["O", 0.1119, 0.7722, 0.8554], ["Zr", 0.734, 0.9562, 0.7494], ["O", 0.4701, 0.5412, 0.5438], ["Hf", 0.8682, 0.6871, 0.6115], ["O", 0.8093, 0.6387, 0.4755], ["Hf", 0.2635, 0.3001, 0.5938], ["O", 0.0266, 0.8811, 0.6382], ["Hf", 0.8304, 0.3703, 0.5721], ["Hf", 0.7014, 0.5355, 0.4113], ["O", 0.1954, 0.9375, 0.3809], ["Zr", 0.0365, 0.5883, 0.8549], ["O", 0.489, 0.2628, 0.2441], ["O", 0.9672, 0.4494, 0.5052], ["Zr", 0.1381, 0.0199, 0.4384], ["Zr", 0.4346, 0.9747, 0.7482], ["O", 0.5789, 0.8702, 0.3923], ["O", 0.7602, 0.3451, 0.2752], ["O", 0.2935, 0.986, 0.7016], ["O", 0.5207, 0.0225, 0.6666], ["Zr", 0.8904, 0.2643, 0.7874], ["O", 0.0723, 0.8318, 0.746], ["O", 0.8327, 0.5675, 0.765], ["O", 0.4257, 0.306, 0.5566], ["O", 0.2485, 0.4817, 0.5926], ["O", 0.3348, 0.994, 0.8127], ["O", 0.6854, 0.5838, 0.5894], ["O", 0.5495, 0.0721, 0.4466], ["O", 0.5435, 0.893, 0.7706], ["Hf", 0.8519, 0.0465, 0.5082], ["O", 0.8636, 0.5171, 0.8808], ["Zr", 0.3921, 0.0039, 0.3871], ["O", 0.1608, 0.5314, 0.8718], ["O", 0.0628, 0.6394, 0.4046], ["O", 0.7717, 0.3364, 0.7505], ["Zr", 0.8501, 0.4486, 0.3367], ["H", 0.2965, 0.7632, 0.321], ["H", 0.0037, 0.6041, 0.2572], ["H", 0.1729, 0.4224, 0.2902], ["H", 0.5433, 0.3333, 0.2212], ["H", 0.9079, 0.8838, 0.8457], ["H", 0.1248, 0.3875, 0.836], ["H", 0.2188, 0.5462, 0.901], ["H", 0.58, 0.5075, 0.8473]]}, "structure_after_r2scan": {"lattice_angstrom": [[12.271, 0.0, 0.0], [-6.135, 10.627, 0.0], [0.0, 0.0, 24.54]], "sites_fractional": [["Mo", 0.2109, 0.6053, 0.0586], ["Te", 0.8743, 0.271, 0.9827], ["Te", 0.8714, 0.2686, 0.1321], ["Mo", 0.3734, 0.9349, 0.057], ["Te", 0.0423, 0.6032, 0.9873], ["Te", 0.0401, 0.6042, 0.1303], ["Mo", 0.2072, 0.1066, 0.0567], ["Te", 0.8729, 0.7683, 0.9824], ["Te", 0.8741, 0.7715, 0.131], ["Mo", 0.3758, 0.4347, 0.0583], ["Te", 0.0398, 0.1068, 0.9835], ["Te", 0.0384, 0.102, 0.1303], ["Mo", 0.5385, 0.7692, 0.057], ["Te", 0.2087, 0.4349, 0.987], ["Te", 0.2074, 0.4358, 0.1313], ["Mo", 0.5352, 0.2664, 0.0583], ["Te", 0.2071, 0.9389, 0.984], ["Te", 0.2071, 0.9385, 0.1299], ["Mo", 0.7089, 0.6052, 0.0574], ["Te", 0.3743, 0.2705, 0.9833], ["Te", 0.3702, 0.2679, 0.1319], ["Mo", 0.8742, 0.9352, 0.056], ["Te", 0.5406, 0.6022, 0.9842], ["Te", 0.5418, 0.6043, 0.1308], ["Mo", 0.7087, 0.1055, 0.0565], ["Te", 0.3734, 0.7695, 0.9834], ["Te", 0.3753, 0.7714, 0.1316], ["Mo", 0.8726, 0.4331, 0.0577], ["Te", 0.5393, 0.1032, 0.9836], ["Te", 0.5401, 0.1007, 0.1305], ["Mo", 0.0389, 0.7721, 0.057], ["Te", 0.7035, 0.433, 0.9859], ["Te", 0.706, 0.4359, 0.1302], ["Mo", 0.0366, 0.2694, 0.0583], ["Te", 0.7063, 0.9363, 0.9835], ["Te", 0.7078, 0.937, 0.1291], ["Zr", 0.711, 0.0591, 0.3635], ["O", 0.5489, 0.3713, 0.4599], ["O", 0.9959, 0.0421, 0.4934], ["Zr", 0.9153, 0.5143, 0.7151], ["Zr", 0.8376, 0.8339, 0.3486], ["O", 0.776, 0.4189, 0.6549], ["O", 0.0735, 0.0588, 0.7631], ["O", 0.3257, 0.6419, 0.3799], ["O", 0.8789, 0.0304, 0.695], ["Zr", 0.1376, 0.9331, 0.8191], ["O", 0.5658, 0.075, 0.3315], ["O", 0.7957, 0.845, 0.772], ["O", 0.9476, 0.2474, 0.5056], ["Hf", 0.1884, 0.3606, 0.3913], ["O", 0.8876, 0.5765, 0.5653], ["Zr", 0.2801, 0.9142, 0.521], ["Hf", 0.5597, 0.4191, 0.6188], ["O", 0.5557, 0.3089, 0.8581], ["O", 0.4276, 0.1772, 0.3569], ["Zr", 0.8644, 0.31, 0.4466], ["Zr", 0.5589, 0.9288, 0.477], ["O", 0.9734, 0.3489, 0.7083], ["O", 0.1124, 0.2802, 0.6499], ["O", 0.9686, 0.8784, 0.4054], ["Zr", 0.6563, 0.2328, 0.6897], ["O", 0.077, 0.4083, 0.4311], ["O", 0.3896, 0.4034, 0.649], ["O", 0.1109, 0.6028, 0.6881], ["O", 0.8512, 0.6452, 0.3623], ["O", 0.8695, 0.0948, 0.8083], ["O", 0.9687, 0.6722, 0.668], ["Zr", 0.1016, 0.4189, 0.5266], ["Zr", 0.4988, 0.6811, 0.4042], ["O", 0.9942, 0.3888, 0.6013], ["O", 0.8276, 0.463, 0.4276], ["O", 0.1638, 0.3626, 0.3139], ["Zr", 0.351, 0.0846, 0.6326], ["O", 0.1329, 0.7411, 0.5007], ["Zr", 0.0564, 0.7857, 0.3485], ["O", 0.5931, 0.4966, 0.7018], ["Zr", 0.226, 0.6847, 0.4312], ["O", 0.3003, 0.5366, 0.7132], ["O", 0.6156, 0.8745, 0.6827], ["O", 0.2229, 0.3389, 0.5165], ["O", 0.1616, 0.1944, 0.41], ["O", 0.8016, 0.976, 0.3344], ["Zr", 0.4235, 0.4242, 0.4873], ["O", 0.0123, 0.6151, 0.2979], ["O", 0.3052, 0.7987, 0.7284], ["Zr", 0.0527, 0.1324, 0.8288], ["O", 0.7676, 0.0983, 0.442], ["O", 0.7603, 0.2074, 0.6254], ["O", 0.3266, 0.0738, 0.4634], ["O", 0.9846, 0.9457, 0.8609], ["Zr", 0.4068, 0.205, 0.8162], ["O", 0.7983, 0.7401, 0.6839], ["Zr", 0.0303, 0.9924, 0.5704], ["O", 0.7314, 0.2697, 0.5056], ["O", 0.924, 0.0847, 0.5882], ["O", 0.5045, 0.2488, 0.6583], ["O", 0.3663, 0.4652, 0.4149], ["Zr", 0.5602, 0.927, 0.6116], ["O", 0.2365, 0.5959, 0.5024], ["O", 0.3685, 0.3241, 0.7774], ["Zr", 0.7053, 0.6494, 0.7525], ["O", 0.9643, 0.8392, 0.2976], ["O", 0.4251, 0.8613, 0.5476], ["O", 0.396, 0.7399, 0.6368], ["O", 0.1314, 0.9514, 0.5196], ["O", 0.6704, 0.0209, 0.5464], ["Zr", 0.1578, 0.8004, 0.6817], ["O", 0.6386, 0.3481, 0.5679], ["O", 0.2167, 0.1261, 0.8496], ["O", 0.648, 0.5482, 0.8274], ["O", 0.9837, 0.4929, 0.792], ["O", 0.2638, 0.824, 0.3452], ["Hf", 0.1403, 0.4653, 0.6663], ["O", 0.4311, 0.0852, 0.5597], ["Zr", 0.9107, 0.1904, 0.6527], ["O", 0.753, 0.1403, 0.7286], ["O", 0.6567, 0.6837, 0.3664], ["O", 0.5846, 0.7826, 0.5767], ["O", 0.2094, 0.128, 0.6074], ["O", 0.4704, 0.7298, 0.4781], ["Zr", 0.9463, 0.6164, 0.4824], ["Zr", 0.5419, 0.2229, 0.5029], ["Zr", 0.6705, 0.7169, 0.5263], ["O", 0.5288, 0.6481, 0.7518], ["Zr", 0.4363, 0.739, 0.716], ["Zr", 0.9484, 0.9122, 0.7131], ["O", 0.6569, 0.4138, 0.3534], ["O", 0.8585, 0.8233, 0.5603], ["Hf", 0.3879, 0.6656, 0.5585], ["Zr", 0.4186, 0.4626, 0.7268], ["O", 0.7911, 0.2904, 0.8498], ["O", 0.3518, 0.865, 0.4504], ["Zr", 0.735, 0.4207, 0.8286], ["O", 0.8175, 0.2719, 0.3667], ["O", 0.5199, 0.1755, 0.7592], ["O", 0.0691, 0.3106, 0.8233], ["O", 0.7202, 0.877, 0.4828], ["O", 0.5771, 0.596, 0.4584], ["Zr", 0.5812, 0.2473, 0.309], ["O", 0.2397, 0.8869, 0.6094], ["O", 0.1091, 0.7791, 0.8559], ["Zr", 0.7256, 0.9677, 0.7523], ["O", 0.4615, 0.5523, 0.5463], ["Hf", 0.8603, 0.6988, 0.6137], ["O", 0.8009, 0.6491, 0.4764], ["Hf", 0.2548, 0.3102, 0.5954], ["O", 0.0183, 0.8925, 0.6408], ["Hf", 0.8224, 0.3821, 0.5742], ["Hf", 0.6926, 0.5467, 0.4123], ["O", 0.1915, 0.9551, 0.3817], ["Zr", 0.038, 0.5973, 0.8591], ["O", 0.5007, 0.2452, 0.239], ["O", 0.9601, 0.4618, 0.5071], ["Zr", 0.131, 0.0319, 0.441], ["Zr", 0.4263, 0.9846, 0.751], ["O", 0.5734, 0.882, 0.3953], ["O", 0.7627, 0.3615, 0.2771], ["O", 0.2843, 0.9965, 0.7042], ["O", 0.5097, 0.0335, 0.6684], ["Zr", 0.8827, 0.2747, 0.7904], ["O", 0.0633, 0.8414, 0.748], ["O", 0.8225, 0.5772, 0.7655], ["O", 0.4178, 0.3182, 0.5576], ["O", 0.2393, 0.4941, 0.5944], ["O", 0.3283, 0.0039, 0.815], ["O", 0.6779, 0.5952, 0.5913], ["O", 0.5411, 0.0844, 0.4498], ["O", 0.5346, 0.902, 0.7728], ["Hf", 0.8449, 0.0587, 0.5105], ["O", 0.863, 0.5343, 0.8815], ["Zr", 0.3863, 0.0187, 0.3893], ["O", 0.1661, 0.5385, 0.8692], ["O", 0.056, 0.6547, 0.406], ["O", 0.7634, 0.3466, 0.753], ["Zr", 0.847, 0.4678, 0.3384], ["H", 0.296, 0.7797, 0.3242], ["H", 0.0115, 0.6165, 0.2586], ["H", 0.1675, 0.4154, 0.2845], ["H", 0.5616, 0.3093, 0.215], ["H", 0.8991, 0.885, 0.8503], ["H", 0.1189, 0.3965, 0.8392], ["H", 0.2302, 0.5573, 0.8961], ["H", 0.578, 0.524, 0.8516]]}, "definitions": "The barrier for holes is the channel's valence edge less the insulator's, and that for electrons is the insulator's conduction edge less the channel's. By our own rule, the glass's valence edge passes over one filled level for every 20 anions, which in oxides usually puts it 0.2 to 0.7 eV under the highest, and with nitrogen can put it further. Its conduction edge passes over up to as many empty levels that are spread over fewer than ten atoms.", "run_times": ["r²SCAN and HSE06 on the channel in our DFT code, 2 runs (3 to 12 atoms): 17 to 235 s each on 16 vCPUs (AMD EPYC, Intel Xeon).", "melt, quench and vibrations of the glass with PET-MAD, 6 runs (105 atoms): 776 to 2,480 s each on 4 vCPUs (AMD EPYC, Intel Xeon).", "r²SCAN relaxation of the glass in our DFT code, 6 runs (105 atoms): 126 to 591 s each on 16 vCPUs (AMD EPYC, Intel Xeon).", "levels of the glass in our DFT code, once with HSE06 and twice with dielectric-dependent PBE0, 6 runs (105 atoms): 230 to 538 s each on 16 vCPUs (AMD EPYC, Intel Xeon).", "melt and quench of the film with PET-MAD, 16 runs (147 atoms): 1,835 to 2,828 s each on 4 vCPUs (AMD EPYC).", "relaxation of the sheet on the film with PET-MAD and D3, 16 runs (183 atoms): 427 to 853 s each on 4 vCPUs (AMD EPYC).", "r²SCAN+rVV10 relaxation of the stack in our DFT code, 16 runs (183 atoms): 110 to 487 s each on 16 vCPUs (AMD EPYC, Intel Xeon)."]}